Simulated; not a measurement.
{"material": "amorphous Si₃₄Ge₃₃Se₃₃", "nominal_atomic_percent": {"Ge": 33.0, "Se": 33.0, "Si": 34.0}, "how_its_cells_were_made": "A learned potential (a NEP) cooled 6 melts of about 100 atoms (starting temperature 1200 K) at 0.7 K/ps, under 0.3 GPa, and another, PET-MAD, annealed them. VASP, in r²SCAN+rVV10 without spin, then relaxed each glass's atoms and volume at 0 K. The melts were cooled under a load, which was chosen to bring six trial glasses near their measured densities. So fast a quench leaves more disorder than a real glass has, and the composition may really crystallise or unmix.", "cell": "Number 5 of 6. One cell's values scatter about the glass's.", "atoms_in_the_cell": {"Ge": 33, "Se": 33, "Si": 34}, "structure": {"method": "A learned potential's quench, last relaxed in r²SCAN+rVV10 by our DFT code.", "cubic_cell_side_angstrom": 13.543, "positions_angstrom": {"Ge": [[13.31, 7.98, 2.79], [4.87, 1.26, 7.7], [8.24, 2.51, 9.08], [10.26, 4.19, 11.73], [11.24, 0.64, 0.37], [1.3, 10.68, 9.46], [13.25, 7.51, 10.52], [11.38, 7.11, 4.17], [10.61, 4.94, 9.45], [11.76, 5.03, 5.38], [4.34, 10.69, 12.31], [13.15, 5.99, 7.18], [0.6, 4.21, 11.15], [6.89, 4.4, 8.46], [13.19, 3.61, 4.03], [11.28, 8.04, 11.96], [13.03, 7.81, 0.26], [1.13, 4.23, 1.98], [4.96, 1.41, 11.63], [10.37, 9.46, 9.99], [3.41, 1.01, 9.71], [2.04, 3.02, 9.59], [4.93, 3.67, 7.25], [12.39, 3.4, 12.84], [10.49, 2.76, 8.18], [1.19, 2.9, 5.82], [4.14, 13.48, 5.81], [6.16, 5.44, 10.56], [11.25, 0.85, 9.7], [7.02, 0.51, 8.61], [3.71, 12.29, 0.6], [7.06, 11.15, 1.09], [1.32, 8.98, 5.73]], "Se": [[8.96, 13.28, 5.26], [8.98, 10.16, 13.23], [9.43, 6.36, 12.75], [6.22, 6.1, 1.49], [8.35, 2.82, 5.04], [12.18, 12.72, 12.05], [0.77, 9.95, 3.61], [9.67, 7.25, 2.49], [8.26, 7.72, 7.46], [3.49, 4.74, 0.11], [12.59, 5.36, 0.85], [11.75, 12.29, 1.87], [1.48, 11.43, 0.25], [11.52, 1.98, 3.37], [11.03, 8.91, 5.7], [10.07, 12.26, 8.94], [8.62, 3.6, 1.46], [4.12, 11.35, 6.94], [5.56, 9.01, 0.03], [7.33, 10.71, 6.78], [1.5, 1.57, 13.35], [6.25, 11.06, 10.7], [3.72, 3.25, 3.6], [4.03, 8.34, 9.51], [12.17, 12.41, 5.48], [4.75, 6.87, 5.08], [8.54, 0.46, 12.32], [0.2, 2.52, 8.06], [4.23, 11.28, 2.71], [1.35, 0.27, 3.21], [8.11, 10.27, 3.12], [6.53, 0.86, 2.63], [1.82, 6.59, 2.87]], "Si": [[7.33, 9.25, 12.05], [8.15, 5.55, 2.63], [1.76, 5.19, 6.57], [4.97, 2.38, 1.83], [1.39, 7.76, 12.2], [12.91, 5.45, 9.49], [6.4, 3.94, 0.73], [3.74, 1.15, 0.18], [12.88, 8.39, 6.96], [0.54, 12.73, 6.65], [1.54, 13.03, 10.09], [2.47, 6.88, 5.12], [5.48, 12.83, 3.92], [7.4, 4.86, 4.73], [1.9, 0.63, 5.39], [9.54, 7.2, 9.31], [12.62, 13.54, 3.54], [9.83, 4.04, 6.33], [5.12, 4.57, 5.0], [3.16, 4.76, 8.38], [7.4, 11.69, 4.71], [2.39, 5.67, 11.95], [8.15, 5.57, 6.83], [6.29, 3.48, 11.98], [8.45, 12.61, 7.39], [2.64, 9.41, 11.04], [3.88, 6.14, 10.16], [13.41, 0.25, 8.64], [6.76, 13.43, 10.94], [12.75, 9.39, 9.14], [0.85, 13.1, 12.34], [1.92, 10.85, 7.13], [8.41, 2.65, 11.45], [7.93, 7.09, 11.04]]}}, "density": {"method": "The volume that VASP's r²SCAN+rVV10 gave after the learned potential's quench.", "known_error": "It was about 4% under the measured density in 32 chalcogenide glasses and films.", "g_per_cm3": 3.98}, "thermal_conductivity": {"method": "Calculated by the harmonic theory of Allen and Feldman, in r²SCAN+rVV10 without spin, by our plane-wave PAW DFT code. That relaxed the cell's atoms again at its volume, to 0.003 eV/Å, and found its force constants by perturbation theory, at 300 eV and Γ. They were interpolated to 4×4×4 wavevectors, with the long-ranged forces of the Born charges. A mode's diffusivity sums its couplings to the others by the heat flux, and we gave that sum's delta function a Gaussian's standard deviation of 0.59 meV, which is four spacings of the lower half of the modes. The modes have Bose–Einstein statistics, and the structure is frozen at every temperature. Anharmonicity, the long free paths of sound waves, any electrons' heat and a film's interfaces are left out.", "known_error": "It usually reads low, and it failed its check on changes. For about 35 chalcogenide glasses and films at room temperature, it gave a median of about 0.75 of the measured value, and 0.6 to 1.15 for eight in ten. Most bulk selenides read about 0.7, as did Ge₂Sb₂Te₅, the best-measured film, while one laboratory's films and two Te-rich glasses mostly read high. It followed the changes among bulk Ge–Ga–Se glasses, but among like tellurides it did worse than assuming none. Other temperatures are unchecked, and many such glasses soften or crystallise below 600 K.", "at_300_k_w_per_m_k": 0.234, "along_x_y_and_z_at_300_k_w_per_m_k": [0.224, 0.227, 0.251], "by_temperature_w_per_m_k": {"100 K": 0.194, "150 K": 0.216, "200 K": 0.226, "250 K": 0.231, "300 K": 0.234, "400 K": 0.237, "500 K": 0.239, "600 K": 0.24}}, "dielectric_response": {"method": "Perturbation theory in r²SCAN+rVV10 by our DFT code, on one shifted k-point, with the ions' part from the harmonic modes at Γ. One soft mode can dominate that part in a cell.", "known_error": "These weren't checked against measurements, and defect levels in a quenched cell's gap can inflate them. In 99 chalcogenide cells the electronic constant was a median 6% above that of a method in VASP, and the static one 9%. In this cell, the program warned that the k-points may be too few for this response.", "electronic_dielectric_constant": 11.8, "static_dielectric_constant": 15.3, "mean_born_charges_e": {"Ge": 0.61, "Se": -1.69, "Si": 1.05}}, "run_times": ["r²SCAN+rVV10 relaxation, perturbation theory with a field and Allen–Feldman sums in our DFT code (100 atoms): 603 s on 16 vCPUs (AMD EPYC)."]}